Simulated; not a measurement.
{"material": "amorphous La₀.₇Sc₀.₃O₁.₅ on InGaAs₂", "family": "amorphous insulators on silicon, germanium and other cubic channels", "design": {"channel": "InGaAs2", "host": "La", "guest": "Sc", "share": 0.3, "nitrogen": 0}, "what": "one periodic stack of amorphous La₀.₇Sc₀.₃O₁.₅ and InGaAs₂(001), with two interfaces", "formula": "Ga24In24La35Sc15As40O87", "method": "A stack is periodic, with two abrupt interfaces on InGaAs₂(001), and has no native oxide, interlayer, hydrogen or fixed charge. Both of the channel's faces end in Ga and In. The insulator has just enough extra anions to take the electrons of the faces' cut bonds. The channel is an unstrained, ordered cell of eight atoms, and not a random alloy. The insulator was melted and quenched between the faces by the learned potential PET-MAD, with every mass set to 25 u, under restraints that keep the channel whole, its back bonds free of anions, the anions apart and the film unpolarised. Then r²SCAN relaxed it for up to about eight steps at one k-point, with the channel's inner planes held, and lined up the two sides by the potentials at their atoms. The insulator's edges are medians over 6 cells of the glass alone, which PET-MAD quenched and r²SCAN relaxed. They are from PBE0 with 1/ε∞ of exact exchange, in one snapshot of PET-MAD's zero-point and 300 K vibrations. The channel's edges are HSE06's at r²SCAN's lattice, with the valence edge raised as spin–orbit coupling raises r²SCAN's. The code is our DFT code, but for the channel's lattice and spin–orbit shift and the glass's ε∞, which are VASP's.", "check_against_measurements": {"summary": "This method failed its check, against internal photoemission from one group on 12 channels and photoemission from seven groups on silicon. Between channels, a change in the insulator's conduction edge over the channel's valence edge was 0.68 eV off (root mean square), where 0.5 was allowed and predicting no change gives 0.70. A change of insulator was 0.69 eV off for electrons, against 0.64, and 0.87 for holes, against 0.92. Without silica, both were about twice as far off as predicting no change. Against internal photoemission, the conduction edges of insulators other than silica lay 0.5 eV too low on silicon, on average, and 0.5 eV too high on germanium. Barriers for holes were 0.7 eV too high on average, and Al₂O₃'s and HfO₂'s on silicon 0.9 to 2.3 eV too high. Nine of the alloy channels weren't compared, SiGe among them. The channel's gap, which the barrier for electrons subtracts, is unchecked, as are the density, the permittivity and the bonds.", "properties": {}}, "caveats": ["The potential feels no long-range field, and it sets where the ions near the interface end up, and so the interface's dipole. Melting eight pairs again in r²SCAN moved their mean barriers by up to 0.7 eV, and the standard errors leave that out.", "A stack has a gap if r²SCAN gives it over 0.3 eV at its one k-point. The others are averaged in, and the mean is unsound if they are the majority.", "By our own rule, a cell is partly crystallised if its cations' strongest Bragg peak is over half a perfect crystal's. Glassy ones have 0.15 to 0.4 of it, and some lie between.", "The hybrid's gaps of these glasses can miss those of real films by about 2 eV either way. Silica's is 9.9 eV against a measured 8.9 (Afanas'ev and Stesmans, 2000)."], "this_stack": {"electron_barrier_ev": 2.913, "hole_barrier_ev": 1.74, "r2scan_gap_at_one_k_point_ev": 1.535}, "mean_of_all_stacks": {"electron_barrier_ev": 2.641, "hole_barrier_ev": 2.011, "percent_with_a_gap": 100.0}, "partly_crystallised": false, "strongest_bragg_peak_of_the_cations": 0.266, "mean_atom_of_the_channel_faces": {"bonds_to_insulator_anions": 2.062, "bonds_to_insulator_cations": 0.125, "bonds_along_the_face": 0.0, "share_with_under_four_bonds": 0.0}, "largest_force_left_ev_angstrom": 0.273, "quench_ps": 13.8, "structure_from_learned_potential": {"lattice_angstrom": [[11.782, 0.0, 0.0], [0.0, 11.782, 0.0], [0.0, 0.0, 33.073]], "sites_fractional": [["Ga", 0.0291, 0.0137, 0.448], ["In", 0.2663, 0.2226, 0.4508], ["Ga", 0.9934, 0.4742, 0.4491], ["In", 0.2979, 0.7941, 0.4426], ["Ga", 0.5286, 0.9845, 0.447], ["In", 0.7588, 0.2761, 0.4454], ["Ga", 0.5125, 0.5261, 0.4405], ["In", 0.7465, 0.7159, 0.4421], ["As", 0.1274, 0.3617, 0.4072], ["As", 0.4095, 0.1212, 0.403], ["As", 0.1191, 0.8739, 0.4026], ["As", 0.3872, 0.6363, 0.3979], ["As", 0.6145, 0.3816, 0.399], ["As", 0.8875, 0.1266, 0.4075], ["As", 0.6307, 0.8639, 0.3998], ["As", 0.8998, 0.6124, 0.4004], ["Ga", 0.0044, 0.25, 0.3584], ["In", 0.2568, 0.0059, 0.3577], ["Ga", 0.0023, 0.7498, 0.3562], ["In", 0.2471, 0.4978, 0.3579], ["Ga", 0.5016, 0.2517, 0.3554], ["In", 0.7556, 0.0035, 0.3572], ["Ga", 0.5051, 0.7541, 0.3539], ["In", 0.7543, 0.5031, 0.3549], ["As", 0.1151, 0.125, 0.3117], ["As", 0.385, 0.375, 0.3117], ["As", 0.1151, 0.625, 0.3117], ["As", 0.385, 0.875, 0.3117], ["As", 0.6151, 0.125, 0.3117], ["As", 0.885, 0.375, 0.3117], ["As", 0.6151, 0.625, 0.3117], ["As", 0.885, 0.875, 0.3117], ["Ga", 0.0, 0.0, 0.2672], ["In", 0.25, 0.25, 0.2672], ["Ga", 0.0, 0.5, 0.2672], ["In", 0.25, 0.75, 0.2672], ["Ga", 0.5, 0.0, 0.2672], ["In", 0.75, 0.25, 0.2672], ["Ga", 0.5, 0.5, 0.2672], ["In", 0.75, 0.75, 0.2672], ["As", 0.1151, 0.375, 0.2226], ["As", 0.385, 0.125, 0.2226], ["As", 0.1151, 0.875, 0.2226], ["As", 0.385, 0.625, 0.2226], ["As", 0.6151, 0.375, 0.2226], ["As", 0.885, 0.125, 0.2226], ["As", 0.6151, 0.875, 0.2226], ["As", 0.885, 0.625, 0.2226], ["Ga", 0.0, 0.25, 0.1781], ["In", 0.25, 0.0, 0.1781], ["Ga", 0.0, 0.75, 0.1781], ["In", 0.25, 0.5, 0.1781], ["Ga", 0.5, 0.25, 0.1781], ["In", 0.75, 0.0, 0.1781], ["Ga", 0.5, 0.75, 0.1781], ["In", 0.75, 0.5, 0.1781], ["As", 0.1151, 0.125, 0.1336], ["As", 0.385, 0.375, 0.1336], ["As", 0.1151, 0.625, 0.1336], ["As", 0.385, 0.875, 0.1336], ["As", 0.6151, 0.125, 0.1336], ["As", 0.885, 0.375, 0.1336], ["As", 0.6151, 0.625, 0.1336], ["As", 0.885, 0.875, 0.1336], ["Ga", 0.0073, 0.999, 0.0871], ["In", 0.2517, 0.2488, 0.0892], ["Ga", 0.9918, 0.5073, 0.0917], ["In", 0.2483, 0.7556, 0.0869], ["Ga", 0.4962, 0.0072, 0.0894], ["In", 0.7554, 0.2444, 0.0876], ["Ga", 0.4998, 0.5073, 0.0885], ["In", 0.7455, 0.7529, 0.0892], ["As", 0.1168, 0.3936, 0.0506], ["As", 0.3754, 0.1177, 0.0426], ["As", 0.1164, 0.8727, 0.0366], ["As", 0.3994, 0.6486, 0.0394], ["As", 0.6217, 0.3831, 0.0444], ["As", 0.9044, 0.1318, 0.0397], ["As", 0.6258, 0.8935, 0.0446], ["As", 0.8764, 0.623, 0.0451], ["Ga", 0.0091, 0.2841, 0.0009], ["In", 0.2521, 0.9739, 0.9824], ["Ga", 0.9819, 0.7433, 0.9969], ["In", 0.2464, 0.5219, 0.0057], ["Ga", 0.4695, 0.2869, 0.0101], ["In", 0.7992, 0.9719, 0.0002], ["Ga", 0.5096, 0.7941, 0.9946], ["In", 0.7713, 0.4796, 0.9962], ["O", 0.7346, 0.0817, 0.8126], ["O", 0.621, 0.8044, 0.5466], ["O", 0.5644, 0.5882, 0.6265], ["O", 0.2393, 0.8218, 0.7599], ["La", 0.1197, 0.9292, 0.808], ["O", 0.798, 0.2493, 0.6483], ["Sc", 0.6657, 0.2038, 0.6863], ["O", 0.6913, 0.6033, 0.7626], ["O", 0.5381, 0.0075, 0.7343], ["O", 0.1903, 0.921, 0.9272], ["La", 0.301, 0.0346, 0.8797], ["O", 0.2411, 0.6623, 0.6599], ["O", 0.5462, 0.2718, 0.7273], ["O", 0.1755, 0.2886, 0.6365], ["La", 0.7298, 0.4588, 0.6296], ["Sc", 0.5844, 0.646, 0.5304], ["La", 0.0724, 0.2501, 0.8784], ["O", 0.2958, 0.8531, 0.8521], ["La", 0.9732, 0.6681, 0.6149], ["O", 0.7863, 0.2288, 0.7324], ["O", 0.1046, 0.2882, 0.9557], ["O", 0.9143, 0.3925, 0.9769], ["La", 0.5709, 0.1402, 0.785], ["O", 0.508, 0.0212, 0.891], ["O", 0.3796, 0.6526, 0.8976], ["La", 0.9103, 0.9756, 0.6336], ["O", 0.0281, 0.8179, 0.8536], ["La", 0.5051, 0.8103, 0.8817], ["O", 0.5794, 0.7295, 0.9497], ["O", 0.0675, 0.5481, 0.4894], ["O", 0.9806, 0.4335, 0.8901], ["O", 0.8169, 0.0707, 0.5779], ["La", 0.4321, 0.6501, 0.6777], ["O", 0.4304, 0.46, 0.4819], ["O", 0.4317, 0.6128, 0.5544], ["O", 0.946, 0.9785, 0.7884], ["O", 0.4074, 0.9068, 0.4699], ["Sc", 0.4236, 0.3038, 0.6842], ["O", 0.4819, 0.2602, 0.9543], ["O", 0.7139, 0.0319, 0.9517], ["O", 0.9694, 0.4252, 0.6386], ["La", 0.1306, 0.7807, 0.7015], ["Sc", 0.3038, 0.4917, 0.8751], ["O", 0.3023, 0.898, 0.6724], ["O", 0.5083, 0.7516, 0.8155], ["La", 0.6842, 0.4122, 0.764], ["O", 0.6325, 0.0488, 0.6575], ["O", 0.1231, 0.1796, 0.5593], ["O", 0.7032, 0.5486, 0.5535], ["O", 0.8039, 0.865, 0.6747], ["La", 0.4904, 0.2707, 0.8729], ["Sc", 0.0386, 0.4777, 0.9422], ["La", 0.3408, 0.9833, 0.731], ["O", 0.7217, 0.8331, 0.7579], ["O", 0.8522, 0.8226, 0.5862], ["O", 0.5105, 0.3454, 0.5661], ["O", 0.6087, 0.015, 0.4941], ["La", 0.7856, 0.924, 0.5276], ["Sc", 0.2818, 0.2866, 0.9497], ["O", 0.4364, 0.6422, 0.7448], ["O", 0.873, 0.8329, 0.9728], ["O", 0.6629, 0.2982, 0.5], ["O", 0.848, 0.6281, 0.8576], ["Sc", 0.4659, 0.0179, 0.64], ["La", 0.7496, 0.0582, 0.8827], ["La", 0.1643, 0.4598, 0.6698], ["La", 0.9845, 0.2581, 0.6031], ["La", 0.8462, 0.8101, 0.8153], ["O", 0.2355, 0.7303, 0.4951], ["O", 0.7944, 0.6372, 0.6416], ["O", 0.7175, 0.842, 0.8761], ["La", 0.0399, 0.7407, 0.5042], ["O", 0.4834, 0.0946, 0.5858], ["O", 0.369, 0.1462, 0.6638], ["O", 0.4747, 0.4518, 0.8913], ["O", 0.1527, 0.1007, 0.8418], ["O", 0.1534, 0.0952, 0.4677], ["La", 0.4602, 0.9398, 0.5397], ["O", 0.0672, 0.8421, 0.6365], ["O", 0.4582, 0.8674, 0.6093], ["O", 0.2113, 0.5055, 0.943], ["O", 0.0172, 0.6362, 0.6835], ["O", 0.1763, 0.5973, 0.8514], ["O", 0.356, 0.3869, 0.9951], ["La", 0.9936, 0.5321, 0.8214], ["La", 0.6642, 0.1942, 0.5885], ["La", 0.7761, 0.3748, 0.8724], ["O", 0.6686, 0.2284, 0.8976], ["O", 0.8687, 0.402, 0.4726], ["O", 0.3011, 0.1187, 0.9475], ["La", 0.8997, 0.1693, 0.7904], ["O", 0.8882, 0.1999, 0.8632], ["Sc", 0.8959, 0.3261, 0.6929], ["O", 0.7091, 0.5217, 0.939], ["O", 0.2789, 0.3135, 0.8906], ["O", 0.0897, 0.3389, 0.8171], ["O", 0.0071, 0.6499, 0.9513], ["La", 0.5272, 0.0698, 0.9583], ["O", 0.3479, 0.2283, 0.5075], ["O", 0.2565, 0.9609, 0.5561], ["O", 0.8417, 0.7673, 0.4907], ["O", 0.9537, 0.6871, 0.7715], ["O", 0.0165, 0.1299, 0.6595], ["O", 0.1192, 0.684, 0.5661], ["O", 0.7915, 0.4578, 0.7015], ["Sc", 0.7685, 0.4198, 0.5235], ["Sc", 0.4896, 0.321, 0.5081], ["La", 0.6673, 0.7706, 0.6201], ["O", 0.8096, 0.3394, 0.5715], ["La", 0.2606, 0.5476, 0.5214], ["O", 0.616, 0.6159, 0.4697], ["La", 0.3028, 0.2335, 0.5859], ["O", 0.3366, 0.4595, 0.8174], ["O", 0.0022, 0.9571, 0.5017], ["O", 0.3831, 0.4546, 0.6548], ["La", 0.5026, 0.5423, 0.9456], ["Sc", 0.1401, 0.0466, 0.5261], ["O", 0.3977, 0.1617, 0.8178], ["O", 0.6143, 0.3206, 0.8211], ["Sc", 0.1518, 0.1964, 0.6915], ["O", 0.8432, 0.3953, 0.806], ["La", 0.8338, 0.663, 0.7156], ["La", 0.3294, 0.673, 0.8033], ["Sc", 0.6702, 0.9173, 0.7091], ["La", 0.1651, 0.7463, 0.8991], ["Sc", 0.583, 0.7253, 0.7621], ["La", 0.2561, 0.2905, 0.7874], ["O", 0.1943, 0.1024, 0.7416], ["O", 0.5838, 0.7796, 0.6939], ["O", 0.2789, 0.3289, 0.716], ["O", 0.5794, 0.3021, 0.6464], ["O", 0.0513, 0.32, 0.7148], ["La", 0.7976, 0.7047, 0.9177], ["O", 0.2894, 0.4293, 0.5752], ["La", 0.2496, 0.8151, 0.606], ["Sc", 0.4456, 0.4815, 0.5967], ["O", 0.4151, 0.8982, 0.9704]]}, "structure_after_r2scan": {"lattice_angstrom": [[11.782, 0.0, 0.0], [0.0, 11.782, 0.0], [0.0, 0.0, 33.073]], "sites_fractional": [["Ga", 0.0161, 0.0089, 0.4461], ["In", 0.2546, 0.2163, 0.4508], ["Ga", 0.9796, 0.4681, 0.4502], ["In", 0.2848, 0.7829, 0.442], ["Ga", 0.5157, 0.9783, 0.4483], ["In", 0.749, 0.2723, 0.4455], ["Ga", 0.5063, 0.5122, 0.439], ["In", 0.7374, 0.708, 0.4443], ["As", 0.1188, 0.3588, 0.4077], ["As", 0.4041, 0.1204, 0.4032], ["As", 0.1129, 0.8713, 0.4011], ["As", 0.384, 0.6312, 0.3973], ["As", 0.6125, 0.3766, 0.3967], ["As", 0.8804, 0.1265, 0.4063], ["As", 0.6247, 0.8598, 0.4013], ["As", 0.894, 0.6117, 0.401], ["Ga", 0.001, 0.2482, 0.3584], ["In", 0.2541, 0.0035, 0.3584], ["Ga", 0.9988, 0.7467, 0.3562], ["In", 0.243, 0.4938, 0.3587], ["Ga", 0.4981, 0.2481, 0.3551], ["In", 0.7504, 0.9987, 0.358], ["Ga", 0.5024, 0.7513, 0.3545], ["In", 0.7525, 0.5015, 0.355], ["As", 0.1151, 0.125, 0.3117], ["As", 0.385, 0.375, 0.3117], ["As", 0.1151, 0.625, 0.3117], ["As", 0.385, 0.875, 0.3117], ["As", 0.6151, 0.125, 0.3117], ["As", 0.885, 0.375, 0.3117], ["As", 0.6151, 0.625, 0.3117], ["As", 0.885, 0.875, 0.3117], ["Ga", 0.0, 0.0, 0.2672], ["In", 0.25, 0.25, 0.2672], ["Ga", 0.0, 0.5, 0.2672], ["In", 0.25, 0.75, 0.2672], ["Ga", 0.5, 0.0, 0.2672], ["In", 0.75, 0.25, 0.2672], ["Ga", 0.5, 0.5, 0.2672], ["In", 0.75, 0.75, 0.2672], ["As", 0.1151, 0.375, 0.2226], ["As", 0.385, 0.125, 0.2226], ["As", 0.1151, 0.875, 0.2226], ["As", 0.385, 0.625, 0.2226], ["As", 0.6151, 0.375, 0.2226], ["As", 0.885, 0.125, 0.2226], ["As", 0.6151, 0.875, 0.2226], ["As", 0.885, 0.625, 0.2226], ["Ga", 0.0, 0.25, 0.1781], ["In", 0.25, 0.0, 0.1781], ["Ga", 0.0, 0.75, 0.1781], ["In", 0.25, 0.5, 0.1781], ["Ga", 0.5, 0.25, 0.1781], ["In", 0.75, 0.0, 0.1781], ["Ga", 0.5, 0.75, 0.1781], ["In", 0.75, 0.5, 0.1781], ["As", 0.1151, 0.125, 0.1336], ["As", 0.385, 0.375, 0.1336], ["As", 0.1151, 0.625, 0.1336], ["As", 0.385, 0.875, 0.1336], ["As", 0.6151, 0.125, 0.1336], ["As", 0.885, 0.375, 0.1336], ["As", 0.6151, 0.625, 0.1336], ["As", 0.885, 0.875, 0.1336], ["Ga", 0.0065, 0.9986, 0.0863], ["In", 0.2501, 0.2518, 0.0867], ["Ga", 0.9856, 0.5112, 0.0919], ["In", 0.2464, 0.7567, 0.0859], ["Ga", 0.4965, 0.0047, 0.089], ["In", 0.7525, 0.2459, 0.0872], ["Ga", 0.4973, 0.5089, 0.0881], ["In", 0.7458, 0.7519, 0.0896], ["As", 0.103, 0.3917, 0.0523], ["As", 0.3745, 0.111, 0.0428], ["As", 0.1138, 0.8738, 0.0358], ["As", 0.3971, 0.6466, 0.0388], ["As", 0.6146, 0.3823, 0.0444], ["As", 0.8963, 0.1278, 0.0397], ["As", 0.6219, 0.8857, 0.0457], ["As", 0.8709, 0.6223, 0.0443], ["Ga", 0.9976, 0.2835, 0.0018], ["In", 0.2577, 0.9771, 0.982], ["Ga", 0.977, 0.7431, 0.9965], ["In", 0.2395, 0.5157, 0.0089], ["Ga", 0.4554, 0.289, 0.0118], ["In", 0.7885, 0.9659, 0.0006], ["Ga", 0.509, 0.7966, 0.9922], ["In", 0.7605, 0.4811, 0.9951], ["O", 0.7251, 0.0554, 0.8157], ["O", 0.5967, 0.7929, 0.5459], ["O", 0.5302, 0.577, 0.6279], ["O", 0.2195, 0.8204, 0.7565], ["La", 0.1037, 0.9467, 0.8011], ["O", 0.7579, 0.2113, 0.6518], ["Sc", 0.6177, 0.1759, 0.6912], ["O", 0.6661, 0.5931, 0.7633], ["O", 0.5341, 0.0311, 0.7263], ["O", 0.1855, 0.9203, 0.9292], ["La", 0.2825, 0.035, 0.8781], ["O", 0.2075, 0.6592, 0.6629], ["O", 0.5076, 0.2688, 0.731], ["O", 0.1454, 0.2721, 0.6378], ["La", 0.6978, 0.4434, 0.6313], ["Sc", 0.5702, 0.6333, 0.5289], ["La", 0.0539, 0.2521, 0.8788], ["O", 0.2616, 0.8571, 0.8489], ["La", 0.9349, 0.6776, 0.6156], ["O", 0.7428, 0.2127, 0.737], ["O", 0.0889, 0.2821, 0.956], ["O", 0.9062, 0.3953, 0.9788], ["La", 0.561, 0.1207, 0.7883], ["O", 0.4855, 0.018, 0.8873], ["O", 0.3653, 0.649, 0.8962], ["La", 0.8628, 0.9736, 0.6394], ["O", 0.999, 0.8517, 0.8519], ["La", 0.4875, 0.8099, 0.8822], ["O", 0.5717, 0.7233, 0.9482], ["O", 0.0546, 0.5391, 0.4903], ["O", 0.9648, 0.4347, 0.8918], ["O", 0.8006, 0.0642, 0.578], ["La", 0.3959, 0.6361, 0.6805], ["O", 0.4181, 0.4398, 0.4772], ["O", 0.4181, 0.5912, 0.5497], ["O", 0.931, 0.9894, 0.7797], ["O", 0.3908, 0.9005, 0.4674], ["Sc", 0.3902, 0.2949, 0.6861], ["O", 0.4607, 0.2951, 0.9549], ["O", 0.6973, 0.0198, 0.9529], ["O", 0.9343, 0.3905, 0.644], ["La", 0.0806, 0.7641, 0.7078], ["Sc", 0.2856, 0.4961, 0.8748], ["O", 0.2946, 0.9059, 0.6677], ["O", 0.4785, 0.7536, 0.8156], ["La", 0.6518, 0.4004, 0.7639], ["O", 0.6083, 0.017, 0.6507], ["O", 0.1018, 0.1709, 0.5587], ["O", 0.6843, 0.5363, 0.5543], ["O", 0.7762, 0.8387, 0.679], ["La", 0.4626, 0.2711, 0.8701], ["Sc", 0.0313, 0.4755, 0.9432], ["La", 0.3257, 0.984, 0.7267], ["O", 0.6804, 0.8327, 0.7607], ["O", 0.8113, 0.8219, 0.5903], ["O", 0.4905, 0.3366, 0.567], ["O", 0.59, 0.0078, 0.496], ["La", 0.7638, 0.916, 0.5297], ["Sc", 0.2665, 0.2936, 0.9509], ["O", 0.4099, 0.6255, 0.7476], ["O", 0.8693, 0.8325, 0.9716], ["O", 0.6455, 0.2927, 0.4976], ["O", 0.8453, 0.642, 0.8573], ["Sc", 0.4348, 0.9993, 0.6384], ["La", 0.743, 0.0484, 0.8838], ["La", 0.1307, 0.4497, 0.6672], ["La", 0.955, 0.2366, 0.6025], ["La", 0.8272, 0.8303, 0.8107], ["O", 0.227, 0.7132, 0.4941], ["O", 0.7599, 0.6222, 0.6418], ["O", 0.699, 0.8395, 0.8758], ["La", 0.0303, 0.7355, 0.5044], ["O", 0.4465, 0.0812, 0.585], ["O", 0.3504, 0.1346, 0.6675], ["O", 0.4722, 0.4552, 0.8851], ["O", 0.1376, 0.1117, 0.8385], ["O", 0.1391, 0.0907, 0.4659], ["La", 0.4315, 0.9235, 0.5396], ["O", 0.0287, 0.8403, 0.643], ["O", 0.4291, 0.8485, 0.6062], ["O", 0.2115, 0.4841, 0.9466], ["O", 0.985, 0.6123, 0.6823], ["O", 0.1522, 0.6002, 0.8534], ["O", 0.3165, 0.3564, 0.0093], ["La", 0.9712, 0.5277, 0.8226], ["La", 0.6351, 0.1749, 0.5933], ["La", 0.75, 0.3625, 0.874], ["O", 0.6382, 0.21, 0.9014], ["O", 0.856, 0.3949, 0.4739], ["O", 0.3006, 0.1247, 0.9457], ["La", 0.884, 0.1805, 0.7887], ["O", 0.8679, 0.2001, 0.8652], ["Sc", 0.8592, 0.2977, 0.6924], ["O", 0.7004, 0.5147, 0.9372], ["O", 0.2604, 0.3181, 0.8906], ["O", 0.0597, 0.3377, 0.8166], ["O", 0.0078, 0.6479, 0.9523], ["La", 0.5198, 0.0926, 0.9511], ["O", 0.3277, 0.2216, 0.5081], ["O", 0.2265, 0.9443, 0.5538], ["O", 0.8271, 0.7555, 0.4942], ["O", 0.9421, 0.7039, 0.7644], ["O", 0.9815, 0.1214, 0.6615], ["O", 0.0817, 0.6964, 0.5681], ["O", 0.7556, 0.4369, 0.7014], ["Sc", 0.7501, 0.4072, 0.5255], ["Sc", 0.4749, 0.3066, 0.5092], ["La", 0.6281, 0.7584, 0.6204], ["O", 0.7807, 0.3255, 0.5742], ["La", 0.253, 0.5255, 0.5152], ["O", 0.6069, 0.6026, 0.4687], ["La", 0.2773, 0.226, 0.5871], ["O", 0.3083, 0.4551, 0.8177], ["O", 0.9831, 0.9524, 0.4984], ["O", 0.3487, 0.4416, 0.6538], ["La", 0.4918, 0.536, 0.9418], ["Sc", 0.1193, 0.0407, 0.5245], ["O", 0.3793, 0.1574, 0.8164], ["O", 0.6019, 0.2982, 0.8225], ["Sc", 0.1142, 0.1865, 0.6948], ["O", 0.8159, 0.3964, 0.8087], ["La", 0.8036, 0.6433, 0.7146], ["La", 0.3004, 0.6784, 0.8037], ["Sc", 0.6416, 0.9024, 0.7086], ["La", 0.1251, 0.7636, 0.8947], ["Sc", 0.5545, 0.713, 0.7634], ["La", 0.2309, 0.2846, 0.7878], ["O", 0.1738, 0.0897, 0.7423], ["O", 0.5422, 0.7725, 0.697], ["O", 0.2349, 0.3236, 0.7157], ["O", 0.544, 0.2797, 0.6496], ["O", 0.0012, 0.2826, 0.724], ["La", 0.7818, 0.7062, 0.9161], ["O", 0.2625, 0.423, 0.5733], ["La", 0.2126, 0.8132, 0.61], ["Sc", 0.4185, 0.4728, 0.5961], ["O", 0.4212, 0.9064, 0.9691]]}, "definitions": "The barrier for holes is the channel's valence edge less the insulator's, and that for electrons is the insulator's conduction edge less the channel's. By our own rule, the glass's valence edge passes over one filled level for every 20 anions, which in oxides usually puts it 0.2 to 0.7 eV under the highest, and with nitrogen can put it further. Its conduction edge passes over up to as many empty levels that are spread over fewer than ten atoms.", "run_times": ["r²SCAN and HSE06 on the channel's crystal in our DFT code (8 atoms): 279 s on 16 vCPUs (AMD EPYC).", "melt, quench and vibrations of the glass with PET-MAD, 6 runs (100 atoms): 1,691 to 1,967 s each on 4 vCPUs (AMD EPYC).", "r²SCAN relaxation of the glass in our DFT code, 6 runs (100 atoms): 163 to 811 s each on 16 vCPUs (AMD EPYC, Intel Xeon).", "levels of the glass in our DFT code, once with HSE06 and twice with dielectric-dependent PBE0, 6 runs (100 atoms): 260 to 1,423 s each on 16 vCPUs (AMD EPYC, Intel Xeon).", "melt and quench of the insulator on the channel with PET-MAD, 10 runs (225 atoms): 645 to 1,132 s each on 16 vCPUs (AMD EPYC, Intel Xeon).", "r²SCAN relaxation of the stack in our DFT code, 10 runs (225 atoms): 244 to 1,208 s each on 16 vCPUs (AMD EPYC, Intel Xeon)."]}